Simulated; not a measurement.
{"formula": "CaAgSbTe3", "space_group": "P2_1/m", "property": "point defect", "of": {"defect": "Ca on Ag's site"}, "method": {"name": "r²SCAN+rVV10 supercell at one k-point, searched from several starting structures in PBEsol, corrected for its size, and set against HSE06's band edges", "program": "VASP 6.6.1, with our DFT code for the band edges and the permittivity, and pydefect 0.10.1 for the correction"}, "notes": ["Charges from +1 to −1 were calculated, in a supercell of 48 atoms whose images lie 11.6 Å apart. There, at one mean-value k-point, away from Γ, VASP relaxed eleven defect structures with PBEsol, and then, with r²SCAN+rVV10, the best at each charge that the defect held. A relaxation stops, often at its first step in the second functional, once it is predicted to gain under 4 meV more in the first or 8 meV in the second, and that gain is counted. One that runs out of steps may have up to 50 meV left. The size correction (after Kumagai and Oba) uses a static permittivity of 28 to 100 by axis.", "Only the nearest neighbours are listed, so longer bonds may be left out.", "The remaining notes are on the crystal's structure and ground state.", "r²SCAN+rVV10 puts Cu's and Ag's filled d levels too high, so such a compound's gap is typically 0.6 to 1.1 eV too narrow, and can close.", "With spin–orbit coupling a gap in r²SCAN+rVV10 is usually too narrow, so it needn't be nearer the real one than the gap without."], "caution": "Some of these results are doubtful; see the notes after them.", "structure": {"cell": {"a": 8.771, "b": 4.334, "c": 9.632, "beta": 102}, "sites": [["Ag", "2e", 0.0758, 0.25, 0.0797], ["Ca", "2e", 0.1802, 0.25, 0.7575], ["Sb", "2e", 0.6698, 0.25, 0.6532], ["Te", "2e", 0.0972, 0.25, 0.3831], ["Te", "2e", 0.5792, 0.25, 0.3379], ["Te", "2e", 0.7372, 0.25, 0.9901]], "relaxed_in": "r²SCAN+rVV10", "starting_structure": "a calculated one from the Alexandria database"}, "values": {"host_band_gap_eV": 1.22, "stable_charges": [1, 0], "further_charges_may_be_stable": true, "transition_levels": [{"charges": "+1/0", "above_valence_band_eV": null, "below_conduction_band_eV": null}], "formation_energy_with_fermi_level_at_valence_band_top_eV": {"+1": 0.93, "0": null, "-1": 3.47}, "formation_energy_with_fermi_level_in_mid_gap_eV": 1.54, "growth_for_these_energies": {"favours_the_defect": "most", "chemical_potentials_from_elements_at_0_K_eV": {"Ca": -3.64, "Ag": -0.01}, "in_equilibrium_with": ["the phases into which the crystal would decompose, in its place", "elemental Sb", "solid Ag₂Te from the Materials Project", "solid CaTe from the Materials Project", "solid Sb₂Te₃ from the Materials Project"]}, "opposite_growth": {"chemical_potentials_from_elements_at_0_K_eV": {"Ca": -3.74, "Ag": -0.06}, "in_equilibrium_with": ["the phases into which the crystal would decompose, in its place", "solid CaTe from the Materials Project", "solid Sb₂Te₃ from the Materials Project", "solid AgSb₆Te₁₀ (structure by analogy)"], "adds_to_formation_energy_eV": 0.05}, "unpaired_electrons": {"+1": 0, "0": 1}}, "ground_state": {"method": "r²SCAN+rVV10", "program": "our DFT code", "energy_above_hull_meV_per_atom": 73, "magnetic_order": "none"}, "notes_on_the_results": {"notes": ["Aligned by the mean electrostatic potential, HSE06's valence-band top lies 0.26 eV below r²SCAN+rVV10's, and its conduction-band bottom 0.06 eV above r²SCAN+rVV10's, whose gap is 0.90 eV with the supercell's settings. These values leave out spin–orbit coupling, which narrows the ground state's gap by 0.22 eV. Unless it is said below, a deep level stays put while those edges move, so its depth changes by that edge's shift.", "It isn't known whether the defect can turn negative.", "At a charge of +1, it has 4 Te at 2.95 to 3.20 Å, 2 Ag at 3.27 Å and 2 Sb at 3.35 Å, where Ag had 2 Ag at 2.82 Å, 4 Te at 2.88 to 2.92 Å and 3 Ca at 3.41 to 3.70 Å (of which 3 Ca are now 3.76 to 4.09 Å away), and lies 0.8 Å off the site. At a charge of 0 the defect has the localised electron. 31% of its orbital is on one Sb, with 26% in all on two Te nearby. The Sb's 5 bonds to Te, of 2.88 to 3.24 Å, change by between −0.06 and +0.26 Å.", "At a charge of −1 it or the atoms near it can rearrange, but the best such structure that was found misses being stable by 0.17 eV where it comes nearest: it has 4 Te at 2.98 to 3.19 Å, 2 Sb at 3.05 to 3.40 Å, 2 Ag at 3.27 to 3.33 Å and 1 Ca at 3.76 Å, where Ag had 2 Ag at 2.82 Å, 4 Te at 2.88 to 2.92 Å and 3 Ca at 3.41 to 3.70 Å (of which 2 Ca are now 3.88 to 4.00 Å away), and lies 0.8 Å off the site.", "These energies put the crystal 73 meV per atom above its competing phases of other formulas, so it is taken as level with them, which narrows the chemical potentials' range or fixes them.", "At a charge of −1 the extra electrons spread widely from each of the search's usual starting structures that settled in PBEsol, whose conduction band lies too low. So four distorted starting structures were relaxed again at a k-point where that band lies 0.11 eV higher. The lowest structure that kept those electrons localised wasn't the best at that charge back at the usual k-point. A DX centre isn't ruled out.", "These further numbers aren't settled. The distortion that traps the electron costs 0.34 eV, so that its light would peak at 0.82 eV.", "At a charge of 0 the electron is loosely trapped. In our tests such ones came out up to 1.1 eV deeper than in HSE06, so that charge's energy and levels aren't settled.", "These numbers aren't settled, and are only for information. With the Fermi level at the valence-band top, the formation energy came out at 2.09 eV at a charge of 0. A localised carrier's energy is from an orbital of the distorted cell without it, and moves with its band edge from r²SCAN to HSE06. Counted from the valence-band top, the runs put the level (+1/0) at 1.16 eV.", "No growth is in equilibrium with so unstable a crystal. Its own atoms' chemical potentials are on average 0.07 eV higher than those that are used, and one element's may be many times that, which would shift the formation energies, but not the levels."], "on_the_method": {"known_error": "This sort of defect wasn't checked systematically, but donors' levels deeper than 0.1 eV were 0.4 eV from measured ones on average, and anion vacancies' 0.6 eV; formation energies were 0.5 eV off for Schottky and Frenkel pairs, nearly all in halides, and a like calculation of neutral oxygen vacancies was 0.8 eV off."}}, "run_times": {"this_property": ["Our DFT code, r²SCAN single point, 2 runs (12 atoms): 12 s (30 k-points) and 23 s (120 k-points) on 4 vCPUs (AMD EPYC).", "Our DFT code, r²SCAN single point with band energies (12 atoms, 72 k-points, bands at 92 k-points): 21 s on 16 vCPUs (AMD EPYC).", "Our DFT code, r²SCAN single point with band energies, 3 runs (12 atoms): from 26 s (72 k-points, bands at 21 k-points) to 33 s (70 k-points, bands at 4 k-points) on 4 vCPUs, summing to 88 s.", "Our DFT code, HSE06 single point with band energies (12 atoms, 48 k-points, bands at 4 k-points): 3.1 min on 16 vCPUs (AMD EPYC).", "Our DFT code, HSE06 single point (12 atoms, 48 k-points): 1.9 min on 16 vCPUs (AMD EPYC).", "Our DFT code, r²SCAN DFPT Γ-point phonons, permittivity and Born charges with their ground state (12 atoms, 72 k-points, 216-point k-mesh for the density and further k-points of its own for the field's response): 8.4 min on 16 vCPUs (Intel Xeon).", "pydefect, finite-size charge corrections, 16 runs: 2 to 4 s each on 4 vCPUs (Intel Xeon), summing to 37 s.", "Its runs, timed or not, include those on the perfect crystal, and any on an element, but not those behind its hull of competing phases."]}}